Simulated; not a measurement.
{"formula": "Rb2SiSe2S", "space_group": "C2/m", "property": "relaxed structure and formation energy", "method": {"name": "r²SCAN+rVV10", "program": "dft"}, "notes": ["A learned potential took the relaxation's first steps, and DFT finished it. No distortion of lower symmetry was looked for, except any that an order of spins or orbitals brings, so the crystal may be unstable against one.", "The hull is built from a list of measured and predicted phases of these elements, in the same method. Most of those were relaxed by a learned potential and then loosely by DFT, which in a few left the potential's cell as it was.", "A label such as Rb1 counts that element's sites, in the structure's order.", "The formation energy is relative to bcc Rb, diamond Si, trigonal Se and orthorhombic S₈.", "Our list of phases has no other structure of this formula, so none was compared.", "The gap in r²SCAN+rVV10 is typically 20 to 30% too narrow, by our tests."], "values": {"formation_energy_eV_per_atom": -1.211, "energy_above_hull_meV_per_atom": 0, "cohesive_energy_eV_per_atom": 3.7, "band_gap_eV": 2.84, "gap_is_direct": false, "least_direct_gap_eV": 2.86, "density_g_per_cm3": 3.4, "volume_Å3_per_atom": 31.62, "magnetic_order": "none", "dimensions_of_bonding": 3, "is_polar": false, "nearest_neighbours_Å": {"Si–S": 2.2, "Si–Se": 2.22, "Rb–Se": 3.35}, "neighbours": {"Rb1": "5 Se at 3.35 to 3.50 Å and 2 S at 3.52 Å", "Rb2": "5 Se (2 at 3.45, 2 at 3.51 and 1 at 3.52 Å) and 2 S at 3.83 Å [2 more S at 4.41 Å]", "Si": "2 S at 2.20 Å and 2 Se at 2.22 Å [SiS₂Se₂ tetrahedron, angles 95 to 117°]", "Se1": "1 Si at 2.22 Å and 5 Rb at 3.35 to 3.51 Å", "Se2": "1 Si at 2.22 Å and 5 Rb (2 at 3.45, 2 at 3.50 and 1 at 3.52 Å)", "S": "2 Si at 2.20 Å (85° apart) and 4 Rb (2 at 3.52 and 2 at 3.83 Å)"}, "shortest_distances_of_other_pairs_Å": {"Si–Si": 2.98}, "lowest_mixture_of_other_formulas": [{"formula": "Rb2SiSe3", "space_group": "C2/m", "share_of_atoms": 0.5, "formation_energy_eV_per_atom": -1.146, "structure_is_by_analogy": true}, {"formula": "Rb2SiSeS2", "space_group": "C2/m", "share_of_atoms": 0.5, "formation_energy_eV_per_atom": -1.267, "structure_is_from": "OQMD"}], "energy_above_that_mixture_meV_per_atom": -5}, "structure": {"cell": {"a": 13.671, "b": 6.968, "c": 9.832, "beta": 125.86}, "sites": [["Rb", "4i", 0.0814, 0, 0.3564], ["Rb", "4i", 0.2976, 0, 0.1838], ["Si", "4i", 0.3881, 0, 0.825], ["Se", "4i", 0.2069, 0, 0.7744], ["Se", "4i", 0.3926, 0, 0.6033], ["S", "4g", 0, 0.267, 0]], "relaxed_in": "r²SCAN+rVV10", "before_relaxation": {"source": "a calculated one, made by putting other elements into a structure from the Materials Project or the Crystallography Open Database and relaxing it with the learned potential PET-OMat", "space_group": "C2/m", "cell": {"a": 14.149, "b": 7.105, "c": 10.167, "beta": 126.38}, "sites": [["Rb", "4i", 0.0849, 0, 0.3639], ["Rb", "4i", 0.3041, 0, 0.1842], ["Si", "4i", 0.3897, 0, 0.83], ["Se", "4i", 0.2115, 0, 0.778], ["Se", "4i", 0.3919, 0, 0.6114], ["S", "4g", 0, 0.2702, 0]]}}, "notes_on_the_results": {"notes": ["Through its 2 Se and 2 S, Si shares an edge with 1 Si. That count leaves out Rb.", "The relaxed crystal is itself among the listed phases, one from OQMD.", "No moments survive from a start with parallel spins.", "The band gap is indirect, from Γ to the zone-boundary point k = (1, 0, −0.5). The least direct gap lies at the zone-boundary point k = (1, 0, −0.5). Here k is in the reciprocal axes of the conventional cell."], "on_the_method": {"known_error": "On compounds with a large volume per atom in our tests, it missed measured formation enthalpies by 0.06 eV per atom and volumes by 1.7% on average. Its competing phases and elements may have used any of our builds. Put on one zero, their energies agreed within 0.13 meV per atom in nine of ten, but about one magnetic run in fifty ended in another state."}}, "run_times": {"relaxation_and_ground_state": ["The learned potential PET-MAD, first guess at the structure, which DFT may not use (12 atoms): 12 s on 4 vCPUs (Intel Xeon).", "r²SCAN+rVV10 single point (12 atoms, 30 k-points, spin-polarised): 20 s on 4 vCPUs (Intel Xeon).", "r²SCAN+rVV10 single point (12 atoms, 108 k-points): 7 s on 16 vCPUs (AMD EPYC).", "r²SCAN+rVV10 relaxation (12 atoms, 30 k-points, 6 steps): 11 s on 16 vCPUs (AMD EPYC).", "r²SCAN+rVV10 single point with band energies (12 atoms, 30 k-points, bands at 62 k-points): 9 s on 16 vCPUs (AMD EPYC).", "r²SCAN+rVV10 single point with band energies (12 atoms, 30 k-points, bands at 10 k-points): 11 s on 4 vCPUs (Intel Xeon).", "Together these used 10 vCPU-minutes."]}}